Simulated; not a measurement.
{"formula": "TiPd9Sn2", "space_group": "P4/mmm", "property": "Bader charges", "method": {"name": "r²SCAN, with Bader's analysis of the density", "program": "our DFT code", "known_error": "In our tests on over 100 crystals, our DFT code's and VASP's mean charges of an element differed by 0.01 e in the median, and by about 0.3 e at most, in perchlorates, where our DFT code's match a calculation with all the electrons."}, "notes": ["Sites are numbered by element in the order of the structure's list, and are given only where an element's atoms differ by 0.05 e or more.", "A Bader charge is not an oxidation state: in a salt it's usually smaller, and in an alloy it also counts how the atoms share the space.", "Our own script averages the atoms' charges, and gives any maximum of the density on a bond between two like atoms of a non-metal or metalloid to those atoms.", "Electrons between the atoms, as in an electride, count as an atom's unless the density has a maximum there.", "The values leave out spin–orbit coupling."], "structure": {"cell": {"a": 3.969, "c": 11.877}, "sites": [["Ti", "1a", 0, 0, 0], ["Pd", "1c", 0.5, 0.5, 0], ["Pd", "2e", 0, 0.5, 0.5], ["Pd", "2h", 0.5, 0.5, 0.3301], ["Pd", "4i", 0, 0.5, 0.158], ["Sn", "2g", 0, 0, 0.3305]], "relaxed_in": "r²SCAN", "starting_structure": "a calculated one from the Alexandria database"}, "values": {"mean_charges_e": {"Ti": 1.6, "Pd": -0.37, "Sn": 0.86}, "charges_of_unlike_sites_e": {"Pd1": -0.45, "Pd2": -0.29, "Pd3": -0.32, "Pd4": -0.41}, "mean_basin_volumes_Å3": {"Ti": 9.6, "Pd": 16.3, "Sn": 15.5}}, "ground_state": {"method": "r²SCAN", "program": "our DFT code", "energy_above_hull_meV_per_atom": 0, "magnetic_order": "none"}, "run_times": {"this_property": ["Our DFT code, r²SCAN single point with Bader charges (12 atoms, 486 k-points): 34 s on 4 vCPUs (AMD EPYC)."]}}